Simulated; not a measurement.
{"formula": "Nb2MnNi9", "space_group": "P4/mmm", "property": "electric field gradients and quadrupole couplings", "method": {"name": "r²SCAN", "program": "our DFT code", "known_error": "In our tests on 74 crystals, none a known magnet or with a U, 83 quadrupole couplings lay typically 10% from the measured ones, but small ones can be far off, and in four salts with nearly degenerate d orbitals Fe's Mössbauer splittings were mostly 1.6 to 3 times too large."}, "notes": ["The gradients are for atoms at rest. Vzz is the tensor's principal value of largest size. A coupling is the size of eQVzz/h, for the isotope's tabulated quadrupole moment Q (Stone, IAEA, INDC(NDS)-0833, 2021). A site's number counts its element's sites in the structure's order.", "The gradient at Ni1, Ni2, Ni3 and Ni4 is less sure than the known error says. In our repeats of gradients over 0.3 × 10²¹ V/m² that passed our other checks, our DFT code's and VASP's sizes differed by over a quarter at 17 of 48 sites of Ni and 12 of 44 of Ir, against 4% of all others.", "The gradients are those of the magnetic state, whose order, uneven filling of the orbitals or slight distortion can give a site a gradient or an asymmetry that the structure's symmetry forbids. Where it makes a site's atoms differ, the largest is given. An NQR line leaves out the hyperfine field of that order, which would split it.", "The remaining notes are on the crystal's structure and ground state.", "r²SCAN can give a metal moments that are too large, or that the real one lacks, and can choose the wrong order."], "caution": "Some of these results are doubtful; see the notes after them.", "values": {"sites": {"Nb": {"Vzz_1e21_V_per_m2": 0.9, "asymmetry": 0.0, "Vzz_axis": "along c", "isotope": "93Nb", "quadrupole_coupling_size_MHz": 6.94, "highest_NQR_line_MHz": 1.16}, "Mn": {"Vzz_1e21_V_per_m2": 0.3, "asymmetry": 0.0, "isotope": "55Mn", "quadrupole_coupling_size_MHz": 2.43, "highest_NQR_line_MHz": 0.728}, "Ni1": {"Vzz_1e21_V_per_m2": -1.03, "asymmetry": 0.0, "isotope": "61Ni", "quadrupole_coupling_size_MHz": 4.03, "highest_NQR_line_MHz": 2.02}, "Ni2": {"Vzz_1e21_V_per_m2": -2.74, "asymmetry": 0.01, "isotope": "61Ni", "quadrupole_coupling_size_MHz": 10.7, "highest_NQR_line_MHz": 5.37}, "Ni3": {"Vzz_1e21_V_per_m2": -3.22, "asymmetry": 0.0, "isotope": "61Ni", "quadrupole_coupling_size_MHz": 12.6, "highest_NQR_line_MHz": 6.3}, "Ni4": {"Vzz_1e21_V_per_m2": -2.59, "asymmetry": 0.29, "isotope": "61Ni", "quadrupole_coupling_size_MHz": 10.1, "highest_NQR_line_MHz": 5.15}}}, "structure": {"cell": {"a": 3.622, "c": 10.801}, "sites": [["Nb", "2g", 0, 0, 0.3257], ["Mn", "1a", 0, 0, 0], ["Ni", "1c", 0.5, 0.5, 0], ["Ni", "2e", 0, 0.5, 0.5], ["Ni", "2h", 0.5, 0.5, 0.3351], ["Ni", "4i", 0, 0.5, 0.1655]], "relaxed_in": "r²SCAN", "starting_structure": "a calculated one from the Alexandria database"}, "ground_state": {"method": "r²SCAN", "program": "our DFT code", "energy_above_hull_meV_per_atom": 36, "magnetic_order": "antiferromagnetic", "kind_of_order_is_decided_in_this_method": false}, "notes_on_the_results": {"notes": ["By Löwdin's projections, Nb's d orbitals hold 4.47 electrons, and dxy + dx²−y² − (dxz + dyz)/2 − dz² is +0.01, with z along the axis of Vzz. These counts move charge from anions to cations, so they compare only between sites with like neighbours, and to about 0.03 electron. A positive imbalance makes Vzz more positive, but uneven p orbitals, which aren't counted, often outweigh it.", "At Mn, Ni1, Ni2, Ni3 and Ni4, a coarser mesh of k-points may change the gradient by up to a quarter, or by 0.04 × 10²¹ V/m² where it is small.", "The remaining notes are on the crystal's structure and ground state.", "The magnetic order is undecided, since the lowest states are too close to rank with confidence."]}, "run_times": {"this_property": ["Our DFT code, r²SCAN single point with electric field gradients, 2 runs (24 atoms, spin-polarised): 53 s (392 k-points) and 73 s (676 k-points) on 16 vCPUs (AMD EPYC).", "Our DFT code, r²SCAN single point (24 atoms, 392 k-points, spin-polarised): 62 s on 16 vCPUs (AMD EPYC).", "Together these used 50 vCPU-minutes."]}}